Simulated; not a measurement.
{"formula": "Ca12Al14O33", "space_group": "I-4", "property": "the optical frequencies, with the atoms that move in each", "method": {"name": "lattice dynamics at Γ, starting from the crystal as relaxed in SCAN", "program": "VASP 6.6.1", "run_in": "SCAN", "as_run": ["VASP calculated the vibrations at Γ from displacements in SCAN, for the relaxed crystal."], "in_general": "The harmonic frequencies at the zone centre of the primitive cell are calculated in the ground state's own method and magnetic order, for a metal or an insulator. They leave out the longitudinal shift, anharmonicity and the rest of the zone, so they can't show that a crystal is stable. Against 15 or more crystals' measurements, r²SCAN's and HSE06's highest frequency was typically 2 or 3% off, more if soft. Our DFT code gives the force constants, or VASP the forces on displaced atoms, from which our own scripts take them. The scripts impose the crystal's symmetry and the acoustic sum rule, and find the modes.", "caveats": ["The real crystal has an extra oxide ion in a sixth of its cages, at random. This is an ordered model of it."]}, "notes": ["VASP calculated the vibrations at Γ from displacements in SCAN, for the relaxed crystal."], "structure": {"cell": {"a": 11.975, "c": 11.876}, "sites": [["Ca", "4e", 0, 0, 0.3211], ["Ca", "4f", 0, 0.5, 0.5144], ["Ca", "8g", 0.1113, 0.2469, 0.1227], ["Ca", "8g", 0.1354, 0.7542, 0.6232], ["Al", "2a", 0, 0, 0], ["Al", "2c", 0, 0.5, 0.25], ["Al", "8g", 0.0165, 0.7692, 0.8567], ["Al", "8g", 0.0183, 0.7304, 0.3925], ["Al", "8g", 0.1259, 0.2504, 0.6257], ["O", "2b", 0, 0, 0.5], ["O", "8g", 0.0353, 0.1917, 0.7233], ["O", "8g", 0.0371, 0.308, 0.525], ["O", "8g", 0.0581, 0.5972, 0.3411], ["O", "8g", 0.0597, 0.8932, 0.9208], ["O", "8g", 0.0676, 0.318, 0.9365], ["O", "8g", 0.0691, 0.1937, 0.3068], ["O", "8g", 0.1471, 0.7112, 0.8158], ["O", "8g", 0.1536, 0.7796, 0.4274]], "relaxed_in": "SCAN", "starting_structure": "a calculated one from the Alexandria database"}, "values": {"lowest_optical_vibration_at_Γ_in_cm⁻¹": 40, "highest_vibration_at_Γ_without_the_longitudinal_shift_in_cm⁻¹": 945}, "notes_on_the_results": {"notes": ["Optical vibrations at Γ in cm⁻¹, each with the element that has the largest share of its kinetic energy: 40 (×2, 74% O), 72 (71% Ca), 75 (×2, 78% O), 102 (47% O), 123 (×2, 53% O), 137 (×2, 50% Ca), 138 (54% O), 142 (50% Ca), 147 (68% Ca), 154 (×2, 44% O), 157 (46% Ca), 157 (57% Ca), 160 (×2, 65% Ca), 160 (47% O), 162 (51% Ca), 171 (×2, 75% Ca), 171 (68% Ca), 177 (44% Ca), 179 (×2, 48% Ca), 182 (55% Ca), 183 (52% Ca), 186 (60% Ca), 187 (×2, 46% Ca), 188 (72% Ca), 191 (47% Ca), 195 (×2, 57% Ca), 208 (×2, 68% Ca), 210 (54% O), 211 (55% O), 216 (×2, 47% O), 221 (50% Ca), 227 (×2, 51% O), 236 (47% O), 240 (×2, 48% O), 241 (50% O), 242 (70% O), 248 (65% Ca), 251 (69% O), 253 (48% O), 255 (×2, 53% Ca), 264 (67% Ca), 264 (×2, 60% O), 266 (47% Ca), 268 (×2, 61% Ca), 272 (56% O), 273 (63% O), 276 (×2, 60% O), 276 (63% O), 282 (65% O), 285 (×2, 57% O), 287 (43% O), 296 (×2, 57% O), 297 (58% O), 301 (67% O), 307 (73% O), 311 (×2, 63% O), 314 (77% O), 318 (79% O), 321 (×2, 68% O), 328 (81% O), 338 (87% O), 342 (×2, 54% O), 348 (70% O), 350 (47% O), 353 (×2, 46% O), 355 (47% O), 362 (×2, 54% O), 365 (67% O), 382 (67% O), 386 (×2, 75% O), 393 (77% O), 394 (81% O), 403 (×2, 62% O), 407 (80% O), 413 (65% O), 415 (76% O), 416 (×2, 75% O), 420 (73% O), 423 (×2, 76% O), 427 (76% O), 438 (75% O), 443 (×2, 78% O), 444 (76% O), 446 (81% O), 452 (61% O), 459 (×2, 60% O), 512 (×2, 58% O), 520 (64% O), 524 (68% O), 524 (63% O), 548 (61% O), 565 (70% O), 580 (×2, 61% O), 581 (62% O), 585 (55% Al), 595 (×2, 51% Al), 602 (66% O), 614 (×2, 65% Al), 615 (58% Al), 627 (60% Al), 628 (×2, 68% Al), 638 (67% Al), 642 (71% Al), 650 (57% Al), 659 (×2, 64% Al), 782 (71% O), 792 (×2, 58% O), 793 (59% O), 825 (61% O), 827 (×2, 64% O), 834 (75% O), 839 (×2, 73% O), 840 (74% O), 852 (×2, 74% O), 859 (71% O), 865 (57% O), 868 (72% O), 869 (×2, 73% O), 870 (72% O), 891 (79% O), 898 (83% O), 899 (×2, 77% O), 900 (85% O), 907 (85% O), 912 (×2, 81% O), 928 (81% O), 931 (76% O), 942 (×2, 75% O), 945 (74% O). In a polar crystal these are the transverse frequencies.", "Each element's frequency in cm⁻¹, if one of its atoms moved in every primitive cell, all in step, with the other atoms held, as a root mean square over sites and directions: Ca 236, Al 555 and O 531. The root mean square of all the frequencies at Γ, with the three acoustic ones as zero, is 492 cm⁻¹."]}, "run_times": {"this_calculation": ["VASP, SCAN forces in one displaced cell for Γ phonons, 98 runs (59 atoms, 3×3×3 k-mesh): 16 to 39 min each on 16 vCPUs, summing to 44 h."]}}